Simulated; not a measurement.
{"material": "amorphous SiO₂/largely crystalline HfO₂ with an oxide layer of 75% La and 25% Hg", "family": "dipole layers between amorphous silica and largely crystalline hafnia", "design": {"dopant": "La", "codopant": "Hg", "share": 25}, "added_cations_1e14_per_cm2": {"Hg": 1.81, "La": 5.44}, "method": "Learned potentials made this structure. NEP89 quenched the two films, and PET-MAD relaxed them, and then, with every mass set to 25 u, melted the middle of the stack at 5000 K, held it at 3200 K for 4.5 ps, cooled it to 1400 K in 9 ps and then to 100 K, and relaxed it. r²SCAN at 500 eV (PAW, Γ point, dipole correction) then relaxed it for up to 12 steps, towards 0.12 eV/Å. Atoms tagged 0 stayed where the potentials put them, and those tagged 2 moved as one body. The undoped stacks' and crystalline oxides' values were calculated beforehand in the DFT code, with the same PAW files. A threshold shift is the vacuum step of a blank, which is the same stack with a layer of HfO₂, less this stack's.", "check_against_measurements": "This method missed its check: for six elements, differences between mean shifts were 0.32 V off, where 0.25 was allowed and predicting no change gives 0.44. That supports a large change's direction, and not its size. The other quantities are unchecked. No measured shift was compared for Hg.", "limits": "There is no silicon channel, gate metal or fixed charge, and the layer was put at the interface by hand. The potentials have no explicit long-range electrostatics. PET-MAD's energies favour large dipoles more than r²SCAN's do, so it probably exaggerates differences between layers. The slab's free faces can set its gap. The melt's height is fixed by an assumed volume for each oxide, which the added thickness mostly repeats.", "note": "This is one small glass. Its step scatters from glass to glass by 0.6 to 1.2 V, depending on the layer, so only the mean of many is a prediction. A state's shares are as the DFT code divides it among the atoms, and another division would give other shares.", "zero_of_the_shifts": "The blank only adds HfO₂ to HfO₂, which should shift nothing, yet its vacuum step lies 0.26 ± 0.05 V from that of the stack with no layer, for an unknown cause. So the zero of these shifts is unsure by about that much, and those from the blank were mostly more negative than the measured ones.", "threshold_shift_of_all_cells_V": {"mean": -0.756, "standard_error": 0.068, "cells": 102, "mean_from_the_stack_with_no_layer": -0.483}, "r2SCAN": {"vacuum_step_hafnia_less_silica_eV": -0.921, "slab_gap_eV": 2.793, "highest_filled_state_shares": {"O": 0.95, "Si": 0.0, "Hf": 0.05, "La": 0.0, "Hg": 0.0}, "lowest_empty_state_shares": {"O": 0.93, "Si": 0.0, "Hf": 0.03, "La": 0.03, "Hg": 0.0}, "threshold_shift_V": -0.086, "largest_force_left_eV_per_angstrom": 1.352, "dopants": {"Hg": {"effective_coordination_number": 3.75, "oxygen_bond_angstrom": 2.681, "share_of_its_oxygens_on_Si": 1.0, "share_of_its_oxygens_on_Hf": 0.0}, "La": {"effective_coordination_number": 5.0, "oxygen_bond_angstrom": 2.404, "share_of_its_oxygens_on_Si": 0.43, "share_of_its_oxygens_on_Hf": 0.68}}, "Si_O_Si_bridges": 43, "oxygens_on_one_Si": 11, "O_O_bonds": 1}, "structure_from_the_learned_potentials": {"cell_angstrom": [10.5, 10.5, 30.0], "elements": "O Si O Si O O O O O O Si O Si O O O O Si O Si O O O Si O O Si O O O O Si Si Si O O Si O Si O O O O O O O Si Si Si O Si O Si Si O Si O O O O Si O Si Si O O O O O O Si O O Hf O O Hf Hf Hf Hf O Hf O O Hf O Hf Hf Hf Hf O Hf O O O Hf O O Hf Hf O O O O O O O O O O O Hf Hf O O O O O Hf O Hf Hf O Hf Hf O O O Hf O O O O O O O Hf O O O O O O O La O O La O O O O O O La La O O La Hg La Hg O", "tags": "0111001110100100101001000110011000001110001100011101000001111011111110112112122221121222211112211221122221221212112122212112111222211211111212111111111111111111111", "positions_angstrom": [[3.092, 1.121, 7.842], [3.615, 7.588, 12.947], [5.33, 5.795, 9.998], [6.072, 8.599, 11.133], [2.183, 6.984, 6.051], [3.866, 6.94, 8.092], [1.572, 2.239, 9.798], [0.101, 6.778, 10.845], [3.352, 0.799, 11.692], [9.058, 6.115, 8.76], [3.226, 9.84, 10.984], [5.565, 9.463, 7.684], [1.804, 0.98, 8.808], [0.509, 4.563, 9.232], [3.583, 2.873, 6.028], [0.832, 9.074, 6.69], [9.634, 2.922, 10.704], [8.568, 6.41, 7.25], [2.144, 10.172, 9.769], [7.041, 9.083, 8.246], [3.903, 4.361, 8.325], [6.68, 6.693, 14.548], [1.005, 6.893, 8.363], [4.42, 4.039, 6.811], [9.868, 6.897, 6.361], [6.029, 5.043, 12.538], [7.032, 0.976, 11.902], [9.535, 0.22, 5.682], [8.294, 2.97, 8.311], [1.23, 4.083, 11.73], [4.65, 9.27, 10.445], [8.001, 0.454, 6.214], [0.483, 0.132, 6.416], [3.167, 1.306, 6.237], [6.786, 10.088, 5.476], [8.024, 4.979, 6.627], [2.738, 4.822, 11.73], [2.203, 2.113, 16.123], [6.788, 5.191, 14.006], [7.524, 7.674, 7.492], [7.779, 2.079, 6.036], [0.487, 0.898, 7.863], [7.026, 8.977, 9.809], [6.286, 4.064, 15.006], [7.997, 10.326, 7.744], [5.934, 3.531, 7.018], [3.774, 6.914, 6.447], [8.148, 2.964, 9.944], [4.112, 2.044, 12.432], [2.71, 8.703, 12.097], [7.532, 3.424, 6.96], [3.713, 3.538, 11.794], [3.947, 5.738, 9.198], [5.308, 9.598, 6.087], [4.627, 8.132, 5.736], [0.841, 7.464, 6.839], [4.285, 0.281, 5.67], [7.472, 1.574, 10.414], [6.692, 9.845, 12.104], [3.826, 7.826, 14.535], [1.054, 5.419, 15.813], [4.343, 5.45, 5.983], [0.048, 6.117, 9.382], [6.5, 5.568, 11.085], [7.471, 4.36, 10.488], [3.003, 6.042, 12.775], [3.791, 2.056, 13.968], [2.793, 5.616, 10.302], [8.169, 1.276, 12.966], [1.712, 0.873, 5.605], [0.641, 3.422, 10.329], [5.68, 1.818, 12.149], [3.677, 3.18, 22.517], [3.593, 7.325, 16.626], [7.632, 6.698, 18.786], [8.877, 8.426, 24.471], [8.909, 3.073, 20.293], [10.174, 3.175, 24.1], [2.263, 8.427, 22.999], [4.926, 3.175, 24.101], [6.398, 10.175, 22.709], [0.934, 1.083, 19.418], [7.622, 1.49, 20.837], [8.926, 6.674, 22.514], [6.532, 8.294, 18.024], [8.877, 1.428, 24.471], [10.174, 6.674, 24.099], [10.175, 10.174, 24.1], [7.511, 1.425, 22.996], [6.305, 5.063, 18.78], [8.088, 8.369, 20.926], [0.362, 2.582, 16.801], [9.427, 2.11, 15.609], [8.926, 10.174, 22.514], [3.628, 8.428, 24.475], [2.864, 0.294, 16.808], [8.409, 4.958, 13.624], [3.628, 4.932, 24.475], [2.262, 4.928, 23.0], [8.917, 6.53, 20.354], [0.688, 4.196, 14.821], [0.818, 4.926, 24.522], [3.628, 1.428, 24.474], [8.878, 4.927, 24.472], [1.149, 6.677, 22.71], [2.455, 1.231, 20.917], [8.928, 3.176, 22.513], [6.071, 8.424, 24.519], [5.038, 8.869, 16.727], [6.399, 3.175, 22.711], [10.154, 4.734, 20.359], [4.925, 10.174, 24.1], [3.883, 10.13, 20.374], [2.603, 8.465, 20.932], [6.07, 1.425, 24.522], [2.415, 5.176, 20.789], [1.149, 3.176, 22.712], [1.149, 10.177, 22.711], [7.512, 4.925, 22.996], [2.786, 0.055, 18.757], [2.261, 1.427, 23.0], [3.701, 6.863, 20.292], [5.05, 5.33, 20.253], [7.511, 8.426, 22.996], [8.718, 10.262, 20.409], [10.444, 6.908, 19.064], [2.718, 6.596, 18.526], [3.677, 10.177, 22.516], [4.925, 6.675, 24.1], [6.398, 6.675, 22.709], [3.678, 6.678, 22.515], [7.682, 4.939, 20.856], [4.948, 8.452, 19.694], [0.82, 8.426, 24.523], [9.855, 2.293, 18.592], [10.344, 9.783, 19.401], [1.162, 5.198, 19.135], [10.129, 1.416, 20.882], [0.363, 6.86, 15.756], [0.82, 1.425, 24.524], [7.594, 3.497, 18.751], [6.07, 4.924, 24.522], [0.766, 0.544, 17.31], [5.078, 1.117, 19.852], [9.621, 2.908, 13.613], [7.41, 9.977, 18.846], [5.065, 3.598, 18.064], [4.141, 3.427, 15.74], [7.103, 7.077, 11.251], [4.673, 1.17, 16.661], [2.712, 5.574, 15.915], [2.264, 8.847, 16.595], [5.345, 6.466, 17.538], [7.804, 8.626, 16.511], [6.32, 8.787, 14.671], [10.364, 8.6, 17.269], [1.785, 3.093, 18.934], [5.134, 7.86, 12.398], [3.829, 3.132, 20.101], [10.09, 8.868, 13.594], [6.494, 1.545, 18.034], [9.401, 6.148, 12.311], [0.569, 4.679, 17.238]]}, "structure_after_r2SCAN": {"cell_angstrom": [10.5, 10.5, 30.0], "elements": "O Si O Si O O O O O O Si O Si O O O O Si O Si O O O Si O O Si O O O O Si Si Si O O Si O Si O O O O O O O Si Si Si O Si O Si Si O Si O O O O Si O Si Si O O O O O O Si O O Hf O O Hf Hf Hf Hf O Hf O O Hf O Hf Hf Hf Hf O Hf O O O Hf O O Hf Hf O O O O O O O O O O O Hf Hf O O O O O Hf O Hf Hf O Hf Hf O O O Hf O O O O O O O Hf O O O O O O O La O O La O O O O O O La La O O La Hg La Hg O", "tags": "0111001110100100101001000110011000001110001100011101000001111011111110112112122221121222211112211221122221221212112122212112111222211211111212111111111111111111111", "positions_angstrom": [[3.092, 1.121, 7.842], [3.598, 7.607, 12.888], [5.332, 5.826, 9.986], [6.078, 8.633, 11.11], [2.183, 6.984, 6.051], [3.866, 6.94, 8.092], [1.57, 2.239, 9.802], [0.099, 6.789, 10.847], [3.3, 0.808, 11.754], [9.058, 6.115, 8.76], [3.223, 9.873, 10.979], [5.565, 9.463, 7.684], [1.804, 0.98, 8.808], [0.501, 4.571, 9.243], [3.583, 2.873, 6.028], [0.832, 9.074, 6.69], [9.616, 2.893, 10.688], [8.568, 6.41, 7.25], [2.138, 10.182, 9.773], [7.041, 9.083, 8.246], [3.903, 4.361, 8.325], [6.966, 6.73, 14.415], [1.005, 6.893, 8.363], [4.42, 4.039, 6.811], [9.868, 6.897, 6.361], [6.048, 5.064, 12.505], [6.942, 1.035, 11.951], [9.535, 0.22, 5.682], [8.294, 2.97, 8.311], [1.221, 4.072, 11.727], [4.662, 9.336, 10.461], [8.001, 0.454, 6.214], [0.483, 0.132, 6.416], [3.167, 1.306, 6.237], [6.786, 10.088, 5.476], [8.024, 4.979, 6.627], [2.724, 4.83, 11.722], [1.78, 1.972, 15.896], [6.846, 5.2, 13.946], [7.524, 7.674, 7.492], [7.779, 2.079, 6.036], [0.487, 0.898, 7.863], [7.036, 9.003, 9.808], [6.217, 4.211, 15.01], [7.997, 10.326, 7.744], [5.934, 3.531, 7.018], [3.774, 6.914, 6.447], [8.119, 3.005, 9.942], [3.996, 2.077, 12.516], [2.695, 8.703, 12.048], [7.532, 3.424, 6.96], [3.721, 3.561, 11.802], [3.947, 5.738, 9.198], [5.308, 9.598, 6.087], [4.627, 8.132, 5.736], [0.841, 7.464, 6.839], [4.285, 0.281, 5.67], [7.313, 1.699, 10.478], [6.682, 9.876, 12.117], [3.83, 7.919, 14.468], [0.922, 5.812, 15.66], [4.343, 5.45, 5.983], [0.043, 6.128, 9.385], [6.514, 5.615, 11.056], [7.505, 4.432, 10.45], [2.994, 6.051, 12.787], [3.507, 2.188, 14.015], [2.792, 5.625, 10.305], [8.123, 1.384, 12.962], [1.712, 0.873, 5.605], [0.626, 3.416, 10.317], [5.582, 1.771, 12.399], [3.677, 3.77, 22.345], [3.45, 7.697, 16.545], [7.537, 7.376, 18.654], [8.877, 9.017, 24.3], [8.875, 3.678, 20.166], [10.174, 3.766, 23.928], [2.263, 9.018, 22.827], [4.926, 3.766, 23.93], [6.398, 10.766, 22.538], [0.98, 1.705, 19.278], [7.637, 2.069, 20.62], [8.926, 7.265, 22.342], [6.392, 8.933, 17.944], [8.877, 2.019, 24.3], [10.174, 7.265, 23.928], [10.175, 10.765, 23.929], [7.511, 2.016, 22.824], [6.284, 5.671, 18.526], [8.172, 8.988, 20.722], [0.138, 3.222, 16.71], [9.185, 2.608, 15.645], [8.926, 10.765, 22.342], [3.628, 9.019, 24.303], [3.127, 0.444, 16.696], [8.422, 4.782, 13.534], [3.628, 5.523, 24.304], [2.262, 5.519, 22.828], [8.876, 7.11, 20.202], [0.699, 4.437, 14.818], [0.818, 5.516, 24.35], [3.628, 2.019, 24.302], [8.878, 5.518, 24.301], [1.149, 7.268, 22.539], [2.478, 1.831, 20.71], [8.928, 3.766, 22.342], [6.071, 9.015, 24.348], [4.726, 9.505, 16.64], [6.399, 3.766, 22.539], [10.16, 5.3, 20.199], [4.925, 10.765, 23.929], [3.89, 10.707, 20.243], [2.589, 9.046, 20.755], [6.07, 2.016, 24.351], [2.402, 5.72, 20.612], [1.149, 3.766, 22.541], [1.149, 10.768, 22.54], [7.512, 5.516, 22.824], [2.745, 0.481, 18.598], [2.261, 2.018, 22.828], [3.666, 7.427, 20.195], [5.059, 5.935, 20.014], [7.511, 9.017, 22.825], [8.755, 10.879, 20.197], [10.393, 7.453, 18.86], [2.69, 7.105, 18.406], [3.677, 10.767, 22.344], [4.925, 7.265, 23.928], [6.398, 7.266, 22.537], [3.678, 7.269, 22.344], [7.684, 5.519, 20.681], [4.936, 9.009, 19.553], [0.82, 9.016, 24.352], [9.771, 2.83, 18.447], [10.31, 10.506, 18.955], [1.134, 5.74, 18.971], [10.186, 1.99, 20.712], [0.223, 7.214, 15.416], [0.82, 2.015, 24.352], [7.599, 4.145, 18.556], [6.07, 5.515, 24.35], [0.9, 1.227, 16.996], [5.043, 1.695, 19.652], [9.784, 2.838, 13.486], [7.377, 10.564, 18.655], [5.033, 4.214, 17.854], [4.041, 3.8, 15.608], [7.116, 7.119, 11.246], [4.608, 1.752, 16.609], [2.554, 5.944, 15.917], [2.096, 9.182, 16.438], [5.332, 7.093, 17.253], [7.635, 9.091, 16.345], [6.297, 8.768, 14.502], [10.157, 8.883, 17.041], [1.783, 3.635, 18.588], [5.122, 7.841, 12.346], [3.861, 3.723, 19.935], [10.045, 9.026, 13.061], [6.549, 2.181, 17.856], [9.424, 6.138, 12.347], [0.292, 5.264, 17.121]]}, "run_times": ["melt and quench of 2 cells with the learned potential PET-MAD, 64 runs (163 atoms): 2,840 to 6,545 s each on 4 vCPUs (AMD EPYC, Intel Xeon).", "r²SCAN relaxation, 112 runs (163 atoms): 130 to 1,193 s each on 16 vCPUs (AMD EPYC, Intel Xeon).", "HSE06 single point, 4 runs (163 atoms): 837 to 1,008 s each on 16 vCPUs (Intel Xeon)."]}